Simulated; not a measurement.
{"formula": "Eu4OBr6", "space_group": "P6_3mc", "property": "barrier to an ion's migration", "of": {"ion": "Eu", "charge": 2, "mechanism": "interstitial", "path": "the easiest"}, "method": {"name": "r²SCAN+rVV10 in a supercell, on paths from nudged elastic bands in the learned potential PET-OMat", "program": "The DFT code, with UPET 0.3.1 and ASE 3.30 for the paths", "known_error": "For insulators' own interstitials we have compared only four barriers with measurements, and plain r²SCAN was 0.2 to 0.4 eV too low for F in three fluorites, and 0.06 for Ag in AgBr; the highest of those barriers is about 1.0 eV; none of those tests was on a magnet."}, "notes": ["The barrier is the least energy, above the lowest form of one isolated interstitial, at which the hops that were found join into an endless path. The energy to make the interstitial, its binding to other defects, and zero-point motion are left out.", "The potential's own figures, the hops' lengths and the size corrections come from structures that the learned potential PET-OMat relaxed and DFT didn't. The potential was trained on PBE, and has no notion of charge.", "Each energy has its own size correction, for the strain between the defect and its periodic copies, which the potential finds in a cell of 264 atoms.", "The search follows a limited number of forms and hops, and can miss a lower path.", "Fixed settings of the search for hops, unless a run says otherwise: BFGS relaxes the defect's forms to 0.015 eV/Å or for 150 steps, whichever comes first. Each hop is first relaxed halfway along, in up to 5 of the roomiest ways past the atoms in between. Only hops that may bear on a barrier, and a few more, get a band, by one of those ways. Another way gets one only if its middle lies below that band's top, so a lower way can be missed. A band starts with 5 to 9 images between its ends, and has springs of 1 eV/Å² and the improved tangent. FIRE moves it to 0.3 eV/Å or for 25 steps, and then, with its top image climbing and looser limits for the others, to 0.04 eV/Å or for 80 steps. A band that passes a resting place is split there. A top image that hasn't settled is then moved on its own, by BFGS. A hop is given up if its ends relax to other places, if over 0.12 eV/Å is left on its top image, or if an atom jumps over 2.2 Å between images. In a larger cell BFGS relaxes each form and saddle to 0.01 eV/Å or for 110 steps, with a saddle kept from moving along its unstable mode, or along its band if none is found. It counts as lost there if its fastest atom's distance to one of its 4 nearest neighbours changes by over 0.3 Å. Any band still running 120 minutes into the search is stopped, and so is any relaxation at 180 minutes.", "Fixed settings of the denser bands in PET-OMat: up to 12 hops that still have no saddle, and may decide the easiest path or the barrier that was asked for, get such bands from two starts, and keep the lower. Those have 7 to 35 images between their ends, whatever number the run has set, and springs of 5 eV/Å². FIRE moves them whole for up to 250 steps, and only then do their top images climb, by BFGS. They are given up 220 minutes into the search, and in this potential the search's other two limits on time are 180 minutes longer than usual.", "Fixed settings of DFT's correction of a hop: it takes up to 10 quasi-Newton steps, which start from the potential's force constants and move no atom over 0.2 Å. They end once the next is predicted to change the energy by under 0.02 eV, or 0.06 after the last that is allowed, and that change is added. A saddle whose first forces reach 0.15 eV/Å (rms) is also tested by a step off it, if any step is left.", "The remaining notes are on the crystal's structure and ground state.", "r²SCAN can make the volume of a compound of divalent Eu 5% too small.", "r²SCAN puts europium's filled 4f states too high, so the real gap may be much wider than r²SCAN's.", "r²SCAN+rVV10 can choose the wrong magnetic order, or give one to a crystal that really has none."], "caution": "Some of these results are doubtful; see the notes after them.", "structure": {"cell": {"a": 9.734, "c": 7.421}, "sites": [["Eu", "2b", "1/3", "2/3", 0], ["Eu", "6c", 0.2002, 0.7998, 0.4151], ["O", "2b", "1/3", "2/3", 0.3149], ["Br", "6c", 0.1376, 0.8624, 0.028], ["Br", "6c", 0.4668, 0.5332, 0.7102]], "relaxed_in": "r²SCAN+rVV10", "starting_structure": "a measured one from the Crystallography Open Database"}, "values": {"barrier_eV": 1.87, "path_crosses_the_crystal": "along c", "hops_calculated_in_DFT": [{"between": "two like interstitial sites", "length_Å": 3.71, "direction": "along c", "saddle_above_the_lowest_form_eV": 1.87}], "neighbours_of_the_moving_ion": {"at_the_limiting_saddle": "3 Br at 2.77 Å and 3 Eu at 3.69 Å", "nearest_other_atom_there": "Br at 4.02 Å", "nearest_Br_there_had_they_not_moved": "2.32 Å"}, "size_correction_in_the_barrier_eV": 0.05, "by_the_learned_potential_alone": {"barrier_eV": 1.61, "energies_along_the_limiting_hop_without_size_correction_eV": [0.0, 0.15, 0.63, 1.26, 1.57, 1.12, 0.46, 0.16, 0.0], "limiting_hop_bows_by_Å": 0.0}}, "ground_state": {"method": "r²SCAN+rVV10", "program": "dft", "energy_above_hull_meV_per_atom": 0, "magnetic_order": "ferromagnetic"}, "notes_on_the_results": {"notes": ["The supercell has 66 atoms and repeats every 12.2 Å, with the crystal's lattice held. The interstitial is made by adding Eu²⁺, against a uniform background charge, so no polaron goes with it.", "As the potential relaxes it, without DFT, the interstitial is at (0.00, 0.00, 0.26), with 6 Br at 2.96 to 3.02 Å and 6 Eu at 3.70 to 4.28 Å.", "The supercell's net moment is 175.0 μB with the interstitial at rest, and 175.0 at the saddle, where the moving Eu has 6.9. Each was started from one pattern of spins, and other states of the spins or orbitals, which weren't searched, could shift the barrier.", "On the potential's interstitial and saddle, r²SCAN+rVV10 found forces of 0.13 eV/Å (rms). Relaxing them in r²SCAN+rVV10 moved atoms by up to 0.12 Å. That took 2 steps for the interstitial and 2 steps for the saddle.", "No barrier is given for all three directions, since the search in the learned potential failed to reach the saddle of a hop that may decide the barrier.", "For such a defect a potential can be much farther from DFT than for a simple ion in a salt. To the potential this lattice is squeezed, with a mean pressure of 1.7 GPa, which can shift its own values. PET-OMat takes no spins as input, and learned mostly from parallel ones.", "In the supercell the potential has 1.57 eV for the saddle that limits its own easiest path, and on the same structures, with no atom moved, a second potential, MACE-MPA-0, has 1.76 eV."]}, "run_times": {"this_property": ["The learned potential PET-OMat, relaxations and nudged elastic bands for an interstitial's hops, then single points of the smaller cell in MACE-MPA-0 (67 atoms, at least 1 path, minima and saddles relaxed again with 265 atoms): 58 s on 16 vCPUs (Intel Xeon).", "The learned potential PET-OMat, finite-difference Hessian to precondition DFT's steps, 2 runs (67 atoms): 29 to 30 s each on 4 vCPUs (Intel Xeon).", "r²SCAN+rVV10 single point, 6 runs (67 atoms, 1 k-point, spin-polarised, charged cell): 23 to 75 s each on 16 vCPUs, summing to 5.3 min.", "Together these used 1.7 vCPU-hours."]}}